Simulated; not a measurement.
{"formula": "AgWAsO6", "space_group": "P-31c", "property": "effective masses", "method": {"name": "r²SCAN without spin–orbit coupling or phonons, as the bare bands' conductivity masses, averaged over each edge's carriers at 300 K", "program": "The DFT code and BoltzTraP2 26.3.1"}, "notes": ["A carrier's mass is the harmonic mean over directions.", "The distance to the next band is the least at one k-point, among the states within 0.1 eV of the edge.", "Spin–orbit coupling on its heavy atoms can change the masses markedly.", "The remaining notes are on the crystal's structure and ground state.", "r²SCAN puts Cu's and Ag's filled d levels too high, so such a compound's gap is typically 0.8 to 1.5 eV too narrow, and can close."], "caution": "Some of these results are doubtful; see the notes after them.", "structure": {"cell": {"a": 5.051, "c": 10.262}, "sites": [["Ag", "2b", 0, 0, 0], ["W", "2c", "1/3", "2/3", 0.25], ["As", "2d", "2/3", "1/3", 0.25], ["O", "12i", 0.0123, 0.3911, 0.6485]], "relaxed_in": "r²SCAN", "starting_structure": "a calculated one from the Alexandria database"}, "values": {"electron_mass_mₑ": 0.67, "electron_masses_by_direction_mₑ": {"in the ab plane": 0.47, "along c": 4.1}, "electron_density_of_states_mass_mₑ": 0.91, "effective_density_of_conduction_states_at_300_K_per_cm3": 2.2e+19, "conduction_bottom_at": "Γ", "distance_to_the_next_conduction_band_eV": 0.0, "hole_mass_mₑ": 1.8, "hole_masses_by_direction_mₑ": {"in the ab plane": 2.2, "along c": 1.3}, "hole_density_of_states_mass_mₑ": 3.8, "effective_density_of_valence_states_at_300_K_per_cm3": 1.8e+20, "valence_top_at": "M", "distance_to_the_next_valence_band_eV": 0.11}, "ground_state": {"method": "r²SCAN", "program": "dft", "energy_above_hull_meV_per_atom": 100, "magnetic_order": "none"}, "notes_on_the_results": {"notes": ["The gap of these bands, 0.48 eV, is well under HSE06's with spin–orbit coupling, 1.52, so their edges may be other states than the real ones, or have other shapes."], "on_the_method": {"known_error": "These bands' gap is far from HSE06's, which our tests don't cover, and a light band's mass can then be off by a factor of two or more."}}, "run_times": {"this_property": ["r²SCAN single point with band energies (18 atoms, 108 k-points, bands at 35 k-points): 15 s on 4 vCPUs (AMD EPYC).", "r²SCAN single point with band energies, 4 runs (18 atoms, 108 k-points): from 13 s (bands at 216 k-points) to 29 s (bands at 320 k-points) on 16 vCPUs (AMD EPYC), summing to 72 s.", "BoltzTraP2, band interpolation and Boltzmann transport (18 atoms, 6 bands, 456 irreducible k-points): 5 s on 4 vCPUs (AMD EPYC).", "Together these used 21 vCPU-minutes."]}}